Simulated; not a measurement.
{"material": "amorphous SiO₂/largely crystalline HfO₂ with an oxide layer of 75% Mg and 25% Li", "family": "dipole layers between amorphous silica and largely crystalline hafnia", "design": {"dopant": "Mg", "codopant": "Li", "share": 25}, "added_cations_1e14_per_cm2": {"Li": 1.81, "Mg": 5.44}, "method": "Learned potentials made this structure. NEP89 quenched the two films, and PET-MAD relaxed them, and then, with every mass set to 25 u, melted the middle of the stack at 5000 K, held it at 3200 K for 4.5 ps, cooled it to 1400 K in 9 ps and then to 100 K, and relaxed it. r²SCAN at 500 eV (PAW, Γ point, dipole correction) then relaxed it for up to 12 steps, towards 0.12 eV/Å. Atoms tagged 0 stayed where the potentials put them, and those tagged 2 moved as one body. The undoped stacks' and crystalline oxides' values were calculated beforehand in the DFT code, with the same PAW files. A threshold shift is the vacuum step of a blank, which is the same stack with a layer of HfO₂, less this stack's.", "check_against_measurements": "This method missed its check: for six elements, differences between mean shifts were 0.32 V off, where 0.25 was allowed and predicting no change gives 0.44. That supports a large change's direction, and not its size. The other quantities are unchecked. No measured shift was compared for Li.", "limits": "There is no silicon channel, gate metal or fixed charge, and the layer was put at the interface by hand. The potentials have no explicit long-range electrostatics. PET-MAD's energies favour large dipoles more than r²SCAN's do, so it probably exaggerates differences between layers. The slab's free faces can set its gap. The melt's height is fixed by an assumed volume for each oxide, which the added thickness mostly repeats.", "note": "This is one small glass. Its step scatters from glass to glass by 0.6 to 1.2 V, depending on the layer, so only the mean of many is a prediction. A state's shares are as the DFT code divides it among the atoms, and another division would give other shares.", "zero_of_the_shifts": "The blank only adds HfO₂ to HfO₂, which should shift nothing, yet its vacuum step lies 0.26 ± 0.05 V from that of the stack with no layer, for an unknown cause. So the zero of these shifts is unsure by about that much, and those from the blank were mostly more negative than the measured ones.", "threshold_shift_of_all_cells_V": {"mean": -0.521, "standard_error": 0.086, "cells": 126, "mean_from_the_stack_with_no_layer": -0.262}, "r2SCAN": {"vacuum_step_hafnia_less_silica_eV": -2.207, "slab_gap_eV": 3.683, "highest_filled_state_shares": {"O": 0.95, "Si": 0.04, "Hf": 0.0, "Mg": 0.01, "Li": 0.0}, "lowest_empty_state_shares": {"O": 0.38, "Si": 0.0, "Hf": 0.62, "Mg": 0.0, "Li": 0.0}, "threshold_shift_V": 0.636, "largest_force_left_eV_per_angstrom": 0.377, "dopants": {"Li": {"effective_coordination_number": 2.83, "oxygen_bond_angstrom": 1.96, "share_of_its_oxygens_on_Si": 0.71, "share_of_its_oxygens_on_Hf": 0.43}, "Mg": {"effective_coordination_number": 3.67, "oxygen_bond_angstrom": 1.991, "share_of_its_oxygens_on_Si": 0.56, "share_of_its_oxygens_on_Hf": 0.5}}, "Si_O_Si_bridges": 40, "oxygens_on_one_Si": 16, "O_O_bonds": 0}, "structure_from_the_learned_potentials": {"cell_angstrom": [10.5, 10.5, 28.0], "elements": "O Si Si O O Si Si O O Si O O O O O O Si Si O O O O O Si O O O O O Si O O Si Si Si O O O O O Si O Si O O Si O Si O O O O O O Si Si Si O Si O Si O O O O O Si Si Si O O O O O O O Hf O O Hf Hf O Hf O Hf O O Hf O O O Hf O O Hf O Hf O O Hf O O O O Hf O O O Hf Hf O O O Hf O Hf O Hf O O O Hf O Hf O Hf O O O Hf O O Hf O O Hf O Hf O O O Hf O O Mg Li Li Mg O O Mg Mg O O O O O Mg Mg", "tags": "011101101001001000001100111100000101100011010011010001100011010011011000122121121211212112122221111211222212211222212111211221121211122122112122111111111111111", "positions_angstrom": [[3.617, 1.126, 7.483], [10.362, 2.808, 11.059], [5.589, 2.585, 11.921], [7.489, 0.678, 9.835], [2.63, 7.328, 5.656], [8.33, 6.617, 14.307], [2.651, 1.681, 11.428], [6.095, 4.151, 5.893], [8.537, 2.426, 15.197], [1.507, 3.139, 6.279], [9.418, 0.23, 6.11], [2.085, 8.402, 10.125], [2.141, 4.634, 6.04], [0.182, 6.115, 6.102], [5.912, 2.982, 10.354], [10.441, 2.784, 5.947], [6.279, 2.517, 6.084], [1.749, 6.162, 6.432], [7.219, 9.412, 6.962], [8.988, 1.961, 8.033], [2.299, 0.175, 11.897], [9.558, 2.897, 12.497], [2.459, 2.173, 5.382], [8.832, 9.543, 7.063], [1.082, 6.844, 13.686], [4.607, 9.192, 10.789], [8.08, 5.61, 10.895], [9.11, 5.202, 14.475], [9.32, 8.074, 6.667], [2.61, 7.685, 8.752], [4.846, 8.746, 6.423], [6.202, 2.205, 7.682], [6.778, 5.261, 6.884], [5.221, 0.454, 15.456], [9.443, 6.507, 7.038], [10.007, 1.409, 10.336], [6.726, 6.423, 14.02], [1.699, 2.822, 7.874], [9.465, 6.393, 8.67], [7.808, 2.2, 5.632], [0.036, 7.332, 12.477], [5.41, 6.875, 11.353], [3.26, 8.761, 6.2], [0.538, 8.84, 12.128], [5.09, 1.649, 5.367], [9.194, 1.832, 6.408], [2.976, 1.465, 9.874], [2.067, 9.109, 11.582], [9.324, 9.931, 8.561], [10.11, 4.098, 10.116], [3.969, 6.852, 9.066], [2.619, 8.9, 7.677], [6.53, 4.688, 8.384], [6.352, 1.191, 12.251], [2.358, 7.796, 14.136], [3.077, 2.262, 8.51], [6.088, 8.315, 7.329], [6.265, 6.781, 6.839], [9.469, 5.628, 10.163], [0.051, 6.416, 11.169], [3.602, 1.123, 5.852], [3.97, 2.298, 12.131], [8.343, 5.433, 6.539], [1.749, 6.509, 8.04], [5.989, 3.844, 12.874], [5.879, 1.812, 14.859], [5.746, 3.326, 8.761], [8.911, 0.865, 9.239], [4.981, 7.736, 10.093], [5.972, 8.356, 8.962], [3.092, 10.142, 5.349], [4.138, 3.494, 8.61], [4.25, 3.984, 16.169], [0.045, 7.808, 20.627], [0.093, 9.559, 22.582], [9.07, 7.494, 13.161], [1.459, 9.557, 21.107], [3.864, 9.468, 18.07], [5.331, 9.584, 14.633], [6.708, 2.55, 21.126], [0.145, 7.737, 18.407], [5.297, 0.805, 20.637], [7.779, 2.326, 17.127], [3.97, 2.457, 18.234], [9.3, 4.302, 22.218], [1.366, 1.044, 16.972], [8.152, 9.555, 22.647], [0.384, 4.331, 18.523], [1.774, 4.356, 17.104], [7.819, 4.3, 20.839], [2.989, 8.275, 12.692], [6.708, 6.052, 21.125], [2.895, 9.555, 22.641], [8.154, 6.055, 22.647], [1.459, 2.556, 21.104], [6.246, 7.804, 16.887], [5.106, 7.837, 18.558], [1.754, 7.662, 17.144], [6.475, 2.456, 18.792], [6.711, 9.552, 21.121], [8.447, 7.399, 15.725], [6.279, 9.542, 19.062], [5.338, 2.551, 22.598], [5.292, 4.3, 20.639], [1.458, 6.057, 21.107], [2.574, 7.808, 20.823], [6.821, 4.313, 16.854], [7.823, 7.802, 20.834], [9.298, 7.804, 22.217], [5.122, 4.192, 18.16], [6.55, 6.065, 18.979], [5.294, 7.796, 20.638], [8.153, 2.55, 22.651], [9.3, 0.804, 22.216], [5.339, 6.049, 22.598], [5.052, 0.685, 18.546], [0.043, 4.306, 20.626], [8.147, 9.409, 16.732], [1.315, 2.936, 14.877], [9.446, 2.942, 17.905], [0.095, 2.557, 22.583], [2.62, 2.672, 16.383], [8.588, 0.585, 17.876], [4.041, 4.305, 22.219], [5.338, 9.553, 22.588], [2.11, 9.628, 16.826], [9.649, 5.731, 17.718], [2.576, 0.805, 20.821], [1.111, 9.616, 18.957], [4.041, 7.804, 22.219], [4.183, 6.037, 18.082], [8.609, 7.978, 18.255], [0.026, 0.888, 18.465], [2.572, 4.309, 20.823], [0.094, 6.055, 22.584], [9.983, 3.44, 14.314], [0.047, 0.81, 20.625], [4.043, 0.804, 22.218], [6.231, 0.406, 16.845], [1.176, 2.498, 19.067], [7.825, 0.803, 20.831], [7.799, 6.295, 17.414], [2.896, 2.556, 22.634], [2.896, 6.058, 22.638], [5.452, 7.669, 15.064], [4.822, 8.442, 12.455], [10.258, 9.531, 14.827], [6.594, 5.565, 12.029], [1.828, 9.148, 14.888], [10.287, 9.388, 16.877], [5.735, 3.798, 14.85], [2.795, 6.024, 16.692], [1.425, 2.716, 11.564], [1.232, 6.099, 19.1], [3.51, 7.027, 15.004], [3.716, 0.746, 16.047], [8.353, 10.142, 14.947], [6.024, 10.494, 10.64], [7.516, 1.084, 13.88]]}, "structure_after_r2SCAN": {"cell_angstrom": [10.5, 10.5, 28.0], "elements": "O Si Si O O Si Si O O Si O O O O O O Si Si O O O O O Si O O O O O Si O O Si Si Si O O O O O Si O Si O O Si O Si O O O O O O Si Si Si O Si O Si O O O O O Si Si Si O O O O O O O Hf O O Hf Hf O Hf O Hf O O Hf O O O Hf O O Hf O Hf O O Hf O O O O Hf O O O Hf Hf O O O Hf O Hf O Hf O O O Hf O Hf O Hf O O O Hf O O Hf O O Hf O Hf O O O Hf O O Mg Li Li Mg O O Mg Mg O O O O O Mg Mg", "tags": "011101101001001000001100111100000101100011010011010001100011010011011000122121121211212112122221111211222212211222212111211221121211122122112122111111111111111", "positions_angstrom": [[3.617, 1.126, 7.483], [10.352, 2.777, 10.941], [5.466, 2.412, 11.852], [7.605, 0.738, 9.969], [2.63, 7.328, 5.656], [8.139, 6.419, 14.178], [2.542, 1.629, 11.395], [6.095, 4.151, 5.893], [8.328, 2.109, 14.916], [1.507, 3.139, 6.279], [9.418, 0.23, 6.11], [1.961, 8.387, 10.068], [2.141, 4.634, 6.04], [0.182, 6.115, 6.102], [5.859, 2.895, 10.334], [10.441, 2.784, 5.947], [6.279, 2.517, 6.084], [1.749, 6.162, 6.432], [7.219, 9.412, 6.962], [8.988, 1.961, 8.033], [2.184, 0.107, 11.852], [9.403, 2.826, 12.279], [2.459, 2.173, 5.382], [8.832, 9.543, 7.063], [0.927, 6.693, 13.546], [4.55, 9.176, 10.718], [8.031, 5.438, 10.833], [8.919, 5.014, 14.366], [9.32, 8.074, 6.667], [2.61, 7.685, 8.752], [4.846, 8.746, 6.423], [6.202, 2.205, 7.682], [6.778, 5.261, 6.884], [4.92, 0.296, 15.294], [9.443, 6.507, 7.038], [10.171, 1.348, 10.222], [6.558, 6.206, 13.868], [1.699, 2.822, 7.874], [9.465, 6.393, 8.67], [7.808, 2.2, 5.632], [-0.125, 7.236, 12.388], [5.417, 6.754, 11.282], [3.26, 8.761, 6.2], [0.338, 8.763, 12.049], [5.09, 1.649, 5.367], [9.194, 1.832, 6.408], [2.93, 1.447, 9.858], [1.858, 9.053, 11.515], [9.324, 9.931, 8.561], [10.11, 4.041, 9.973], [3.969, 6.852, 9.066], [2.619, 8.9, 7.677], [6.53, 4.688, 8.384], [6.102, 0.94, 12.142], [2.184, 7.65, 13.981], [3.077, 2.262, 8.51], [6.088, 8.315, 7.329], [6.265, 6.781, 6.839], [9.407, 5.535, 10.086], [-0.049, 6.327, 11.099], [3.602, 1.123, 5.852], [3.855, 2.193, 12.145], [8.343, 5.433, 6.539], [1.749, 6.509, 8.04], [5.907, 3.635, 12.826], [5.748, 1.64, 14.872], [5.746, 3.326, 8.761], [8.968, 0.865, 9.23], [4.972, 7.701, 10.121], [5.972, 8.356, 8.962], [3.092, 10.142, 5.349], [4.138, 3.494, 8.61], [3.848, 3.671, 16.01], [-0.506, 7.482, 20.363], [-0.457, 9.234, 22.318], [8.927, 7.385, 13.124], [0.909, 9.232, 20.843], [3.388, 9.148, 17.807], [4.928, 9.51, 14.353], [6.157, 2.225, 20.862], [-0.414, 7.397, 18.17], [4.746, 0.48, 20.373], [7.328, 2.002, 16.764], [3.448, 2.228, 18.143], [8.749, 3.976, 21.954], [0.973, 0.712, 16.768], [7.601, 9.23, 22.383], [-0.114, 4.021, 18.243], [1.292, 4.084, 16.842], [7.269, 3.975, 20.575], [2.834, 8.221, 12.581], [6.157, 5.726, 20.861], [2.344, 9.23, 22.378], [7.603, 5.729, 22.383], [0.908, 2.231, 20.841], [5.815, 7.528, 16.583], [4.644, 7.544, 18.269], [1.172, 7.317, 16.852], [5.966, 2.143, 18.457], [6.161, 9.227, 20.857], [8.186, 7.197, 15.604], [5.808, 9.228, 18.797], [4.787, 2.225, 22.334], [4.742, 3.975, 20.375], [0.907, 5.732, 20.843], [2.023, 7.482, 20.559], [6.412, 4.056, 16.567], [7.272, 7.477, 20.57], [8.747, 7.478, 21.953], [4.652, 3.915, 17.939], [6.053, 5.74, 18.701], [4.743, 7.471, 20.375], [7.602, 2.225, 22.387], [8.75, 0.479, 21.952], [4.788, 5.724, 22.334], [4.53, 0.46, 18.275], [-0.508, 3.981, 20.362], [7.562, 9.121, 16.683], [1.037, 2.615, 14.634], [8.991, 2.695, 17.509], [-0.455, 2.231, 22.319], [2.182, 2.368, 16.223], [8.103, 0.343, 17.694], [3.49, 3.979, 21.956], [4.787, 9.228, 22.324], [1.606, 9.258, 16.679], [9.127, 5.45, 17.542], [2.026, 0.48, 20.557], [0.63, 9.287, 18.747], [3.491, 7.478, 21.956], [3.687, 5.764, 17.85], [8.075, 7.671, 18.083], [-0.45, 0.547, 18.197], [2.022, 3.984, 20.559], [-0.457, 5.729, 22.32], [9.73, 3.214, 14.139], [-0.503, 0.485, 20.361], [3.492, 0.478, 21.954], [5.801, 0.033, 16.681], [0.654, 2.183, 18.802], [7.274, 0.478, 20.567], [7.305, 5.972, 17.124], [2.345, 2.231, 22.37], [2.345, 5.732, 22.375], [5.184, 7.511, 14.643], [4.324, 9.565, 12.567], [9.506, 8.984, 14.794], [6.488, 5.355, 11.897], [1.627, 8.977, 14.742], [9.797, 9.139, 16.742], [5.396, 3.634, 14.74], [2.311, 5.756, 16.452], [1.371, 2.716, 11.555], [0.729, 5.789, 18.846], [3.276, 6.839, 14.864], [3.477, 0.676, 15.933], [7.81, 9.843, 14.876], [6.058, 10.328, 10.324], [7.286, 0.817, 13.718]]}, "run_times": ["melt and quench of 2 cells with the learned potential PET-MAD, 64 runs (159 atoms): 2,486 to 4,878 s each on 4 vCPUs (AMD EPYC, Intel Xeon).", "r²SCAN relaxation, 127 runs (159 atoms): 87 to 1,360 s each on 16 vCPUs (AMD EPYC, Intel Xeon).", "HSE06 single point, 4 runs (159 atoms): 569 to 758 s each on 16 vCPUs (Intel Xeon)."]}